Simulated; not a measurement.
{"formula": "Ta3Si", "space_group": "P4_2/n", "property": "lattice thermal conductivity", "of": {"temperature_K": 600}, "method": {"name": "the phonons' Boltzmann equation with three-phonon, four-phonon and isotope scattering but none by electrons, and wave-like tunnelling between branches, on forces from r²SCAN", "program": "The DFT code, phono3py 4.13 and FourPhonon 1.3, with our own scripts for the force constants", "known_error": "In our test on six metals, against the lattice's part in published calculations that have the electrons' scattering, three came within 15% and three were about 2 to 4 times too high, and four carbides and nitrides that we checked for their high values were 4 to 9 times too high."}, "notes": ["The conductivity is a mean over directions, for the perfect lattice as it is at 0 K, whether or not that survives to this temperature.", "The force constants were fitted to the forces in 46 randomly displaced supercells, without the long-range forces of Born charges, which need a gap.", "In r²SCAN the crystal has no gap, or one of under 0.1 eV. Heat that electrons carry, which is most of a good metal's, is left out, and so is their scattering of phonons. In our test, InAs, InSb and black phosphorus, whose calculated gaps are under 0.1 eV, came within 13% of their measured conductivities. Cu, TiC and θ-TaN came within 15% of the lattice's part in published calculations that have that scattering, but W was 4 times as high. Al was about 2 to 3.5 times as high as published even without it. TiN, HfN, TaC and NbC, which were checked for their high values, were 4 to 9 times as high as published lattice parts.", "The strongest bonds set the cubic forces' share, which says little of a loosely held atom.", "The carriers' medians are weighted by the heat that each mode carries, and that of the free path needn't be the product of the other two. These medians follow whichever modes still carry the heat, so more scattering can raise them.", "Branches are counted from the lowest at each wavevector.", "The phonons' mesh has 175 wavevectors, and a listed mode's share of the heat is that of all its equivalent wavevectors together. The modes nearest Γ also stand for the longer waves that the mesh misses, so their shares, and those of the lowest frequencies, depend on the mesh.", "Tunnelling between branches is in the conductivity, and is left out of the shares of the heat and of the medians.", "The grains' walls are taken to scatter every phonon. The values by axis within one grain have the bulk crystal's tunnelling.", "An element's sites are numbered in the order in which the structure lists them.", "The heat capacity and the diffusivity too are the vibrations' alone.", "The supercells' electrons are smeared by 0.2 eV, which weakens any anomaly that comes from the Fermi surface.", "Wavevectors q are in the reciprocal axes of the conventional cell.", "The values leave out spin–orbit coupling."], "caution": "Some of these results are doubtful; see the notes after them.", "structure": {"origin_choice": 2, "cell": {"a": 10.168, "c": 5.194}, "sites": [["Ta", "8g", 0.0364, 0.563, 0.2357], ["Ta", "8g", 0.104, 0.2312, 0.0244], ["Ta", "8g", 0.1495, 0.6641, 0.7188], ["Si", "8g", 0.045, 0.2194, 0.5308]], "relaxed_in": "r²SCAN", "starting_structure": "a calculated one from the Materials Project"}, "values": {"conductivity_W_per_m_K": 5.5, "conductivity_by_axis_W_per_m_K": {"a": 5.3, "b": 5.3, "c": 6.1}, "isotopically_pure_conductivity_W_per_m_K": 5.5, "conductivity_in_100_nm_grains_W_per_m_K": 3.8, "conductivity_by_axis_within_one_100_nm_grain_W_per_m_K": {"a": 3.6, "b": 3.6, "c": 4.4}, "frequency_below_which_heat_is_carried_in_100_nm_grains_cm-1": {"50%": 76, "90%": 136}, "percent_of_heat_by_the_lowest_three_branches_in_100_nm_grains": 39, "lattice_thermal_diffusivity_mm2_per_s": 2.3, "isochoric_heat_capacity_MJ_per_m3_K": 2.41, "heat_carriers": {"median_free_path_nm": 29, "median_speed_km_per_s": 2.2, "median_lifetime_ps": 19, "percent_of_heat_capacity_that_carries_half_the_heat": 1.5}, "frequency_below_which_heat_is_carried_cm-1": {"50%": 62, "90%": 126}, "percent_of_heat_by_frequency_cm-1": {"0 to 20": 5, "20 to 40": 21, "40 to 60": 21, "60 to 80": 17, "80 to 100": 14, "100 to 120": 10, "120 to 140": 6, "140 to 160": 4, "over 160": 2}, "percent_of_heat_by_branch": {"1": 15, "2": 16, "3": 21, "4": 4, "5": 6, "6": 2, "7 to 96": 36}, "modes_that_carry_the_most_heat": [{"branch": 3, "at": "q = (1/5, 0, 0)", "equivalent_wavevectors": 4, "frequency_cm-1": 31, "speed_km_per_s": 4.6, "lifetime_ps": 58, "percent_of_heat": 6.2}, {"branch": 3, "at": "q = (1/5, 0, 1/7)", "equivalent_wavevectors": 8, "frequency_cm-1": 53, "speed_km_per_s": 4.3, "lifetime_ps": 17, "percent_of_heat": 3.6}, {"branch": 3, "at": "q = (1/5, 1/5, 0)", "equivalent_wavevectors": 4, "frequency_cm-1": 47, "speed_km_per_s": 4.7, "lifetime_ps": 26, "percent_of_heat": 2.7}, {"branch": 3, "at": "q = (1/5, 1/5, 1/7)", "equivalent_wavevectors": 8, "frequency_cm-1": 62, "speed_km_per_s": 3.8, "lifetime_ps": 18, "percent_of_heat": 2.5}, {"branch": 1, "at": "q = (1/5, 0, 0)", "equivalent_wavevectors": 4, "frequency_cm-1": 18, "speed_km_per_s": 2.6, "lifetime_ps": 65, "percent_of_heat": 2.3}, {"branch": 2, "at": "q = (1/5, 0, 1/7)", "equivalent_wavevectors": 8, "frequency_cm-1": 31, "speed_km_per_s": 2.7, "lifetime_ps": 26, "percent_of_heat": 2.2}, {"branch": 3, "at": "q = (0, 0, 1/7)", "equivalent_wavevectors": 2, "frequency_cm-1": 43, "speed_km_per_s": 4.4, "lifetime_ps": 30, "percent_of_heat": 2.2}, {"branch": 1, "at": "q = (1/5, 0, 1/7)", "equivalent_wavevectors": 8, "frequency_cm-1": 28, "speed_km_per_s": 2.5, "lifetime_ps": 30, "percent_of_heat": 2.1}], "heat_capacity_weighted_anharmonic_linewidth_percent_of_frequency": 0.46, "cubic_forces_at_classical_thermal_displacements_percent_of_harmonic": 15, "four_phonon_percent_of_heat_carrying_phonons_scattering": 10, "tunnelling_percent_of_conductivity": 3}, "ground_state": {"method": "r²SCAN", "program": "dft", "energy_above_hull_meV_per_atom": 0, "magnetic_order": "none"}, "notes_on_the_results": {"notes": ["Its phonons live so long that scattering by electrons, which is left out, may well dominate. So the conductivity may be several times too high, and fall too fast with temperature.", "The conductivity would be 14% higher without four-phonon scattering, and 1% lower in the relaxation-time approximation.", "Our own correction for the longest sound waves, which phono3py's mesh samples poorly, gives 12% of the conductivity.", "Tunnelling isn't calculated again for the mean values without four-phonon scattering, with one isotope of each element and in grains, but is held at 0.18 W/(m K).", "By the fitted force constants, the lowest optical mode at Γ is 72 cm⁻¹, with 95% of its kinetic energy on Ta (38% on Ta3 and 34% on Ta2); and the lowest mode of the waves that double the cell, at X, is 42 cm⁻¹, moving the atoms mostly along c, with 96% of its kinetic energy on Ta (35% on Ta3 and 30% on Ta1).", "A separate calculation of its harmonic spectrum, by frozen waves, found no imaginary mode at its own wavevectors.", "The remaining notes are on the crystal's structure and ground state.", "Learned potentials relaxed some other structures of this formula and put them higher, and DFT didn't calculate them, so one may still be lower."]}, "run_times": {"this_property": ["Drawing of randomly displaced supercells: 2 s on 4 vCPUs (Intel Xeon).", "r²SCAN single point, 50 runs: from 75 s (160 atoms, 2×2×2 k-mesh) to 5.7 min (160 atoms, 32 k-points) on 16 vCPUs (AMD EPYC), summing to 2.4 h.", "phono3py and FourPhonon, phonon Boltzmann transport with three-phonon scattering and randomly sampled four-phonon processes, after a fit of force constants to given forces (32 atoms, 175 three-phonon q-points): 4.2 min on 16 vCPUs (Intel Xeon).", "Together these used 39 vCPU-hours."]}}